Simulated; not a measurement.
{"formula": "Fe8Al2Si", "space_group": "C2/m", "property": "Bader charges", "method": {"name": "r²SCAN, with Bader's analysis of the density", "program": "our DFT code", "known_error": "In our tests on over 100 crystals, our DFT code's and VASP's mean charges of an element differed by 0.01 e in the median, and by about 0.3 e at most, in perchlorates, where our DFT code's match a calculation with all the electrons."}, "notes": ["Sites are numbered by element in the order of the structure's list, and are given only where an element's atoms differ by 0.05 e or more.", "A Bader charge is not an oxidation state: in a salt it's usually smaller, and in an alloy it also counts how the atoms share the space.", "Our own script averages the atoms' charges, and gives any maximum of the density on a bond between two like atoms of a non-metal or metalloid to those atoms.", "Electrons between the atoms, as in an electride, count as an atom's unless the density has a maximum there.", "The remaining notes are on the crystal's structure and ground state.", "r²SCAN puts the magnetic metals Cr, Fe and Co too low in energy beside many of their compounds, so one that has been made can seem unstable, most of all where that element is among its competing phases.", "r²SCAN can give a metal moments that are too large, or that the real one lacks, and can choose the wrong order."], "values": {"mean_charges_e": {"Fe": -0.3, "Al": 1.37, "Si": -0.36}, "charges_of_unlike_sites_e": {"Fe1": -0.49, "Fe2": -0.18, "Fe3": -0.43, "Fe4": -0.09}, "mean_basin_volumes_Å3": {"Fe": 12.8, "Al": 7.8, "Si": 14.0}}, "structure": {"cell": {"a": 11.955, "b": 4.052, "c": 6.144, "beta": 117.67}, "sites": [["Fe", "4i", 0.0858, 0, 0.4488], ["Fe", "4i", 0.1803, 0, 0.8983], ["Fe", "4i", 0.3632, 0, 0.8289], ["Fe", "4i", 0.4638, 0, 0.2704], ["Al", "4i", 0.2807, 0, 0.3632], ["Si", "2a", 0, 0, 0]], "relaxed_in": "r²SCAN", "starting_structure": "a calculated one from the Alexandria database"}, "ground_state": {"method": "r²SCAN", "program": "our DFT code", "energy_above_hull_meV_per_atom": 41, "magnetic_order": "ferromagnetic"}, "run_times": {"this_property": ["Our DFT code, r²SCAN single point with Bader charges (11 atoms, 672 k-points, spin-polarised): 52 s on 16 vCPUs (AMD EPYC)."]}}